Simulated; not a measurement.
{"formula": "K2SO4", "space_group": "Pnma", "property": "relaxed structure and ground state", "method": {"name": "vdW-DF3-opt2", "program": "VASP 6.6.1", "in_general": "The crystal is relaxed with density functional theory in VASP, a plane-wave PAW code, using vdW-DF3-opt2, a nonlocal van der Waals functional, with spin. DFT starts from a learned potential's guess (PET-MAD or PET-OMat) where that lies near the starting structure, and from the starting structure too where the guess goes far. A few collinear magnetic orders are tried wherever a moment survives, and the relaxation keeps the starting symmetry unless such an order lowers it. All this is at 0 K, for perfectly ordered crystals, without zero-point energy, spin–orbit coupling or a Hubbard U. VASP gives the energies, forces and stresses, and our own optimiser moves the atoms and the cell, with the stress corrected for the finite cutoff."}, "values": {"volume_Å3_per_atom": 15.12, "density_g_per_cm3": 2.73, "formation_energy_eV_per_atom": -2.013, "band_gap_eV": 5.49, "least_direct_gap_eV": 5.49, "magnetic_order": "none"}, "structure": {"cell": {"a": 7.418, "b": 5.711, "c": 9.993}, "sites": [["K", "4c", 0.0124, 0.25, 0.2012], ["K", "4c", 0.3302, 0.25, 0.91], ["S", "4c", 0.2671, 0.25, 0.5795], ["O", "4c", 0.2009, 0.25, 0.4376], ["O", "4c", 0.4677, 0.25, 0.5838], ["O", "8d", 0.196, 0.0361, 0.6483]], "relaxed_in": "vdW-DF3-opt2", "starting_structure": "a measured one from the Crystallography Open Database", "before_relaxation": {"space_group": "Pnma", "cell": {"a": 7.478, "b": 5.77, "c": 10.071}, "sites": [["K", "4c", 0.0109, 0.25, 0.2045], ["K", "4c", 0.326, 0.25, 0.9106], ["S", "4c", 0.267, 0.25, 0.5801], ["O", "4c", 0.2024, 0.25, 0.4415], ["O", "4c", 0.4632, 0.25, 0.5838], ["O", "8d", 0.1983, 0.0412, 0.6478]]}}, "measured": ["Measured at 296 K: a = 7.478 Å, b = 5.770 Å and c = 10.071 Å (Ojima et al., Acta Crystallographica B, 1995; COD 2101318). The relaxed volume is 2.6% smaller. In the measured cell, the relaxed fractional coordinates put every atom within 0.05 Å of its measured place."], "notes_on_the_results": {"notes": ["Relaxed K₂SO₄: space group Pnma, 28 atoms in the primitive cell, 15.12 Å³ per atom, 2.73 g/cm³", "Neighbours: K1 has 9 O at 2.70 to 3.09 Å. K2 has 10 O at 2.69 to 3.14 Å [1 more O at 3.42 Å]. S has 4 O (1 at 1.49 and 3 at 1.50 Å). O1 has 1 S at 1.50 Å and 5 K at 2.70 to 3.14 Å. O2 has 1 S at 1.49 Å and 4 K (1 at 2.69, 1 at 2.87 and 2 at 3.09 Å). O3 has 1 S at 1.50 Å and 5 K at 2.71 to 3.05 Å. The shortest K–S distance is 3.24 Å and K–K 3.72 Å.", "Formation energy: −2.013 eV per atom, from bcc K (space group Im-3m), orthorhombic S₈ (space group Fddd) and O₂ molecules.", "Magnetism: no moments survive from a start with parallel spins.", "Band gap (vdW-DF3-opt2): 5.49 eV, direct, at Γ."]}, "run_times": {"this_calculation": ["VASP, vdW-DF3-opt2 single point, 2 runs (28 atoms): 72 s (12 k-points, spin-polarised, light settings) and 1.7 min (48 k-points) on 32 vCPUs (Intel Xeon).", "The learned potential PET-OMat, finite-difference Hessian to precondition DFT's relaxation (28 atoms): 10 s on 4 vCPUs (Intel Xeon).", "VASP, vdW-DF3-opt2 relaxation (28 atoms, 12 k-points, 3 steps): 3.2 min on 32 vCPUs (AMD EPYC).", "VASP, vdW-DF3-opt2 single point with band energies (28 atoms, 24 k-points, bands at 71 k-points): 4.5 min on 32 vCPUs (Intel Xeon).", "Together these used 5.7 vCPU-hours."]}}